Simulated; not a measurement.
{"formula": "C6H16Cl4N4Pt", "space_group": "P2_1/c", "property": "electric field gradients and quadrupole couplings", "method": {"name": "r²SCAN+rVV10", "program": "dft", "known_error": "In our tests on 74 crystals, 83 quadrupole couplings of various elements lay typically 10% from the measured ones, and within 25% four times in five, though small ones can be far off."}, "notes": ["The gradients are for atoms at rest. Vzz is the tensor's principal value of largest size. A coupling is the size of eQVzz/h, for the isotope's tabulated quadrupole moment Q (Stone, IAEA, INDC(NDS)-0833, 2021). A site's number counts its element's sites in the structure's order.", "Spin–orbit coupling is left out, which can move the gradients at and beside Pt. In our tests it moved some heavy elements' by next to nothing, and Bi's in Bi₂Se₃ by over half.", "Our tests had no ²H, and no ¹⁴N in a molecule. Where water or a CH₃, NH₃ or NH₄ group turns, a measured coupling is an average, and can be far smaller.", "The remaining notes are on the crystal's structure and ground state.", "In a crystal of molecules, the gap in r²SCAN+rVV10 was typically 35 to 45% narrower than by G₀W₀ in our tests."], "structure": {"cell": {"a": 6.275, "b": 11.597, "c": 9.162, "beta": 95.68}, "sites": [["N", "4e", 0.0368, 0.2157, 0.6127], ["N", "4e", 0.217, 0.1307, 0.0189], ["H", "4e", 0.047, 0.1371, 0.6606], ["H", "4e", 0.0935, 0.7357, 0.3745], ["H", "4e", 0.2787, 0.0776, 0.3825], ["H", "4e", 0.3615, 0.1076, 0.987], ["H", "4e", 0.4016, 0.1228, 0.6488], ["H", "4e", 0.4275, 0.1974, 0.3294], ["H", "4e", 0.4384, 0.5795, 0.0831], ["H", "4e", 0.4547, 0.7424, 0.9089], ["Pt", "2a", 0, 0, 0], ["C", "4e", 0.2094, 0.2369, 0.0657], ["C", "4e", 0.4045, 0.1884, 0.5635], ["C", "4e", 0.4174, 0.1321, 0.414], ["Cl", "4e", 0.1402, 0.5435, 0.2798], ["Cl", "4e", 0.2615, 0.6154, 0.6254]], "relaxed_in": "r²SCAN+rVV10", "starting_structure": "a measured one from the Crystallography Open Database"}, "values": {"sites": {"N1": {"Vzz_1e21_V_per_m2": -7.06, "asymmetry": 0.27, "isotope": "14N", "quadrupole_coupling_size_MHz": 3.49, "highest_NQR_line_MHz": 2.85}, "N2": {"Vzz_1e21_V_per_m2": -5.13, "asymmetry": 0.4, "isotope": "14N", "quadrupole_coupling_size_MHz": 2.53, "highest_NQR_line_MHz": 2.15}, "H1": {"Vzz_1e21_V_per_m2": 3.48, "asymmetry": 0.18, "isotope": "2H", "quadrupole_coupling_size_MHz": 0.24, "highest_NQR_line_MHz": 0.191}, "H2": {"Vzz_1e21_V_per_m2": 3.61, "asymmetry": 0.17, "isotope": "2H", "quadrupole_coupling_size_MHz": 0.249, "highest_NQR_line_MHz": 0.198}, "H3": {"Vzz_1e21_V_per_m2": 2.76, "asymmetry": 0.03, "isotope": "2H", "quadrupole_coupling_size_MHz": 0.191, "highest_NQR_line_MHz": 0.145}, "H4": {"Vzz_1e21_V_per_m2": 3.46, "asymmetry": 0.16, "isotope": "2H", "quadrupole_coupling_size_MHz": 0.239, "highest_NQR_line_MHz": 0.189}, "H5": {"Vzz_1e21_V_per_m2": 2.68, "asymmetry": 0.04, "isotope": "2H", "quadrupole_coupling_size_MHz": 0.185, "highest_NQR_line_MHz": 0.14}, "H6": {"Vzz_1e21_V_per_m2": 2.86, "asymmetry": 0.04, "isotope": "2H", "quadrupole_coupling_size_MHz": 0.198, "highest_NQR_line_MHz": 0.15}, "H7": {"Vzz_1e21_V_per_m2": 2.84, "asymmetry": 0.03, "isotope": "2H", "quadrupole_coupling_size_MHz": 0.196, "highest_NQR_line_MHz": 0.149}, "H8": {"Vzz_1e21_V_per_m2": 2.75, "asymmetry": 0.04, "isotope": "2H", "quadrupole_coupling_size_MHz": 0.19, "highest_NQR_line_MHz": 0.144}, "Pt": {"Vzz_1e21_V_per_m2": null}, "C1": {"Vzz_1e21_V_per_m2": 3.58, "asymmetry": 0.47}, "C2": {"Vzz_1e21_V_per_m2": 1.24, "asymmetry": 0.68}, "C3": {"Vzz_1e21_V_per_m2": 1.18, "asymmetry": 0.18}, "Cl1": {"Vzz_1e21_V_per_m2": 27.0, "asymmetry": 0.12, "Vzz_axis": "towards a neighbouring Pt", "isotope": "35Cl", "quadrupole_coupling_size_MHz": 53.3, "highest_NQR_line_MHz": 26.7}, "Cl2": {"Vzz_1e21_V_per_m2": 27.6, "asymmetry": 0.07, "Vzz_axis": "towards a neighbouring Pt", "isotope": "35Cl", "quadrupole_coupling_size_MHz": 54.5, "highest_NQR_line_MHz": 27.3}}}, "ground_state": {"method": "r²SCAN+rVV10", "program": "dft", "energy_above_hull_meV_per_atom": 189, "magnetic_order": "none"}, "notes_on_the_results": {"notes": ["In 10²¹ V/m², Vzz comes out as −29.1 (asymmetry 0.24) at Pt. That isn't given as a value, since it's what is left of large parts that cancel, on which our codes have disagreed.", "By Löwdin's projections, Cl1's p orbital along the axis of Vzz holds 1.52 electrons, and the two across it 1.95 each on average; Cl2's p orbital along the axis of Vzz holds 1.52 electrons, and the two across it 1.97 each on average. These counts move charge from anions to cations, so they compare only between sites with like neighbours, and to about 0.03 electron. In our tests such counts followed large changes of a gradient, but not always those of about 10%."]}, "run_times": {"this_property": ["r²SCAN+rVV10 single point with electric field gradients (62 atoms, 60 k-points): 24 s on 16 vCPUs (AMD EPYC).", "r²SCAN+rVV10 single point (62 atoms, 60 k-points): 33 s on 16 vCPUs (AMD EPYC).", "Together these used 15 vCPU-minutes."]}}